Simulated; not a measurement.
{"formula": "Sc6BBi2", "space_group": "Fm-3m", "property": "orbital make-up of the electronic states", "method": {"name": "r²SCAN, with Löwdin's projections of the states", "program": "our DFT code", "known_error": "In our tests on 61 crystals, our DFT code and VASP agreed within 0.05 eV on a centre and 1 point on a share nine times in ten, but another choice of orbitals often changes a share by 10 to 60% of itself, and typically moves a centre by 0.1 eV, or by 0.3 for an early metal's d and 0.7 for a metal's p."}, "notes": ["Our DFT code projects the states on free atoms' orbitals, made orthogonal by Löwdin's method, and our own script averages over energy, so counts and shares are approximate.", "A shell's centre is the mean energy of the middle 80% of its filled states, over all its element's atoms, and its marks are the means around their 10% and 90% points. Its count includes its share of the bonds, so a formally empty shell has one too.", "Energies are from the Fermi level, and states are counted down to −17 eV. A shell may have gaps between its marks, so its centre is a mean and needn't be a level. Weight in a distant band can pull a mark far out, and the centre too.", "Densities of states are of both spins, and are converged to about 5%, except beside narrow peaks and in dips. Those at the Fermi level are averaged over about 0.1 eV, so beside a steep edge they take in its tail.", "The rest of the states lies in shells that aren't named, such as most elements' outer s, or in no orbital, as between the atoms. Most metals' empty p shells aren't projected on, so their neighbours' counts and shares take in part of that weight.", "The d shell of Sc is wide enough to take in part of the neighbours' states, so its weight in the filled states and at the Fermi level can be too high.", "These states are calculated without spin–orbit coupling, which would split Bi 6p.", "The remaining notes are on the crystal's structure and ground state.", "r²SCAN can give a metal moments that are too large, or that the real one lacks, and can choose the wrong order."], "structure": {"cell": {"a": 9.262}, "sites": [["Sc", "24e", 0.2516, 0, 0], ["B", "4a", 0, 0, 0], ["Bi", "8c", 0.25, 0.25, 0.25]], "relaxed_in": "r²SCAN", "starting_structure": "a calculated one from the Alexandria database"}, "values": {"filled_shells": {"Sc 3d": {"electrons_per_atom": 1.9, "centre_eV": -1.67, "lower_mark_eV": -4.6, "upper_mark_eV": -0.2}, "B 2p": {"electrons_per_atom": 2.8, "centre_eV": -2.01, "lower_mark_eV": -3.9, "upper_mark_eV": -1.1}, "Bi 6s": {"electrons_per_atom": 1.7, "centre_eV": -11.77, "lower_mark_eV": -12.0, "upper_mark_eV": -10.5}, "Bi 6p": {"electrons_per_atom": 3.9, "centre_eV": -3.5, "lower_mark_eV": -4.7, "upper_mark_eV": -2.2}}, "states_at_the_fermi_level_per_eV_per_atom": 0.65, "mean_states_per_eV_per_atom_in_ranges_from_the_fermi_level": {"−1.5 to 0 eV": 0.5, "−0.3 to 0 eV": 0.69, "0 to 0.3 eV": 0.56, "0 to 1.5 eV": 1.03}, "shares_at_the_fermi_level_percent": {"Sc 3d": 84, "B 2p": 3, "Bi 6p": 2, "Bi 6s": 1, "the rest": 10}, "states_at_the_fermi_level_per_eV_per_atom_of_its_element": {"Sc 3d": 0.83, "B 2p": 0.2, "Bi 6s": 0.018, "Bi 6p": 0.044}}, "ground_state": {"method": "r²SCAN", "program": "our DFT code", "energy_above_hull_meV_per_atom": 76, "magnetic_order": "ferromagnetic"}, "notes_on_the_results": {"notes": ["Within 1.5 eV of the Fermi level the density of states, per eV and atom and averaged over about 0.1 eV, is highest (1.40) at the upper end of that range. Within 1.5 eV of the Fermi level it is lowest (0.13) at −1.20 eV."]}, "run_times": {"this_property": ["Our DFT code, r²SCAN single point with density of states (9 atoms, 7×7×7 k-mesh, 12×12×12 k-mesh for the density of states, spin-polarised): 18 s on 16 vCPUs (AMD EPYC)."]}}